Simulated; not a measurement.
{"material": "amorphous Dy₀.₇Si₀.₃O₁.₆₅ on 4H-SiC", "family": "amorphous insulators on GaN and silicon carbide", "design": {"channel": "4H-SiC", "host": "Dy", "guest": "Si", "share": 0.3, "nitrogen": 0}, "what": "one cell of amorphous Dy₀.₇Si₀.₃O₁.₆₅", "formula": "Dy28O66Si12", "method": "Quenched from the melt with the learned potential PET-MAD, which also gave the vibrations, and relaxed with its cell in r²SCAN (our DFT code). The gap with vibrations is from one snapshot, so its difference from the gap at rest is noisy. A gap is at Γ. It passes over one filled level for every 20 anions, and up to as many empty ones that are spread over fewer than ten atoms. The optical permittivity is from r²SCAN in VASP.", "check_against_measurements": {"summary": "Barriers for holes were compared with 18 photoemission values from three groups, mostly of simple oxides on GaN. A change of insulator within one group's values was 0.63 eV off, against 1.03 eV for predicting no change, but among the metal oxides alone it was hardly better than predicting no change. Barriers for electrons failed the same check (1.6 eV off, no better than no change), and oxynitrides, the interface's own dipole and the other properties are unchecked.", "properties": {"barrier for holes": {"bar": "missed, with an error in a change of 0.63 eV, where 0.5 was allowed and predicting no change gives 1.03", "least_change_taken_as_resolved": "0.65 eV"}}, "failed": {"barrier for electrons": "an error in a change of 1.63 eV, against a bar of 0.50 and 1.60 for predicting no change"}}, "known_limit": "Against 12 measured cases on GaN and SiC, ten of this method's conduction edges were within about 0.8 eV, as often high as low. MgO's was about 3 eV too low, and that of an oxide of Al and Ti 1.5 eV too high. So a change in the barrier for electrons between insulators was no better than predicting none. Where our DFT code holds a lanthanide's 4f shell in the core, it uses pslibrary's PAW files with an added f projector. That projector was set by agreement with VASP, so a repeat in VASP isn't wholly independent.", "caveats": ["The learned potential treated Dy as Y. DFT has Dy with its 4f shell in the core, so the edges leave out any 4f levels.", "By our own rule, a cell is partly crystallised if its cations' strongest Bragg peak is over half a perfect crystal's. Glassy ones have 0.15 to 0.4 of it, and some lie between.", "The hybrid's gaps of these glasses can miss those of real films by about 2 eV either way. Silica's is 9.9 eV against a measured 8.9 (Afanas'ev and Stesmans, 2000), and MgO's barriers on GaN are 2.3 eV for holes and 0.1 for electrons, against a measured 1.2 and 2.8 (Supardan and colleagues, 2019)."], "quench_ps": 13.8, "partly_crystallised": false, "density_g_cm3": 6.755, "optical_permittivity_zz": 3.339, "gap_ev": {"r2scan": 4.587, "hse06": 5.655, "dielectric_dependent_pbe0": 6.864, "dielectric_dependent_pbe0_with_vibrations": 6.588}, "cations": {"Dy": {"anions_around": 6.821, "median_bond_angstrom": 2.316}, "Si": {"anions_around": 4.0, "median_bond_angstrom": 1.633}}, "largest_force_left_ev_angstrom": 0.035, "structure_from_learned_potential": {"lattice_angstrom": [[11.425, 0.0, 0.0], [0.0, 11.425, 0.0], [0.0, 0.0, 11.425]], "sites_fractional": [["Si", 0.9578, 0.208, 0.6716], ["Dy", 0.8733, 0.3052, 0.4011], ["Dy", 0.9771, 0.9782, 0.3344], ["Si", 0.6793, 0.069, 0.3764], ["O", 0.4798, 0.3331, 0.5832], ["Si", 0.9017, 0.6192, 0.8033], ["Si", 0.4091, 0.2109, 0.5721], ["Dy", 0.4797, 0.5893, 0.2129], ["O", 0.4563, 0.1909, 0.0611], ["O", 0.5194, 0.1211, 0.5662], ["O", 0.7461, 0.1539, 0.4646], ["Si", 0.3267, 0.7353, 0.6682], ["O", 0.0132, 0.1739, 0.3261], ["Si", 0.3631, 0.4534, 0.8333], ["O", 0.0352, 0.4098, 0.4179], ["O", 0.8613, 0.2889, 0.6075], ["O", 0.09, 0.459, 0.1226], ["O", 0.8066, 0.6009, 0.4682], ["O", 0.6285, 0.6087, 0.3352], ["Dy", 0.4989, 0.8422, 0.9512], ["O", 0.2651, 0.6083, 0.6774], ["Dy", 0.1944, 0.4931, 0.313], ["O", 0.3513, 0.9542, 0.5421], ["O", 0.8707, 0.3417, 0.2124], ["O", 0.9764, 0.0388, 0.1051], ["Si", 0.6275, 0.0925, 0.8251], ["Dy", 0.2239, 0.8079, 0.4413], ["Dy", 0.1917, 0.0246, 0.6313], ["O", 0.0904, 0.814, 0.2772], ["Dy", 0.1162, 0.5054, 0.6067], ["Dy", 0.7457, 0.6684, 0.0533], ["O", 0.4968, 0.0286, 0.8325], ["O", 0.3806, 0.4981, 0.3489], ["O", 0.1281, 0.6334, 0.4488], ["O", 0.6111, 0.9507, 0.4322], ["O", 0.3112, 0.7756, 0.975], ["Dy", 0.0322, 0.6363, 0.097], ["O", 0.1488, 0.6269, 0.9329], ["O", 0.7171, 0.232, 0.0756], ["Dy", 0.7967, 0.901, 0.7758], ["Dy", 0.1072, 0.8228, 0.8455], ["O", 0.5583, 0.7046, 0.0803], ["O", 0.3177, 0.1731, 0.6753], ["O", 0.0198, 0.2768, 0.7802], ["Dy", 0.4181, 0.2827, 0.2576], ["Dy", 0.6657, 0.2534, 0.6107], ["O", 0.3866, 0.7225, 0.5388], ["Dy", 0.4036, 0.5104, 0.5477], ["O", 0.0647, 0.1752, 0.5834], ["O", 0.3623, 0.5401, 0.9532], ["Dy", 0.6988, 0.7769, 0.4521], ["O", 0.6297, 0.233, 0.8168], ["O", 0.9135, 0.0861, 0.7319], ["O", 0.227, 0.3102, 0.2605], ["O", 0.3448, 0.082, 0.2222], ["Si", 0.6833, 0.5311, 0.4458], ["Dy", 0.0785, 0.4139, 0.9042], ["O", 0.2319, 0.4202, 0.7909], ["O", 0.1552, 0.2318, 0.9815], ["O", 0.8719, 0.8366, 0.4209], ["O", 0.878, 0.6453, 0.1991], ["O", 0.4627, 0.5141, 0.7515], ["O", 0.4128, 0.3301, 0.8826], ["Dy", 0.4265, 0.0088, 0.3784], ["O", 0.7723, 0.578, 0.7707], ["Dy", 0.3085, 0.1616, 0.8821], ["Dy", 0.9518, 0.6759, 0.3711], ["O", 0.6977, 0.3917, 0.4424], ["O", 0.3469, 0.8465, 0.3012], ["O", 0.324, 0.0016, 0.014], ["O", 0.6689, 0.8102, 0.634], ["O", 0.9403, 0.7514, 0.757], ["Dy", 0.0605, 0.2697, 0.1577], ["O", 0.9984, 0.5249, 0.7598], ["Dy", 0.2384, 0.8613, 0.1499], ["Dy", 0.0059, 0.1254, 0.9033], ["O", 0.6683, 0.7805, 0.8777], ["Dy", 0.1591, 0.2465, 0.4359], ["O", 0.5001, 0.4149, 0.1505], ["Dy", 0.6077, 0.6497, 0.7328], ["O", 0.5288, 0.9711, 0.1052], ["O", 0.1202, 0.9691, 0.4618], ["O", 0.0663, 0.8291, 0.0457], ["Dy", 0.709, 0.0436, 0.1127], ["O", 0.2429, 0.4051, 0.5154], ["O", 0.2595, 0.6414, 0.144], ["Si", 0.8135, 0.3398, 0.0829], ["O", 0.713, 0.0297, 0.9201], ["O", 0.1592, 0.022, 0.8238], ["O", 0.9453, 0.9336, 0.9034], ["O", 0.4341, 0.7805, 0.7549], ["Si", 0.4174, 0.0616, 0.1019], ["O", 0.3501, 0.1923, 0.4408], ["O", 0.8234, 0.8631, 0.0881], ["Dy", 0.573, 0.3378, 0.9908], ["O", 0.5744, 0.1313, 0.2998], ["O", 0.597, 0.5726, 0.5524], ["Dy", 0.5193, 0.9404, 0.6421], ["O", 0.7804, 0.0224, 0.2875], ["O", 0.6796, 0.0427, 0.7011], ["O", 0.9269, 0.3009, 0.0014], ["Si", 0.9477, 0.9123, 0.0449], ["O", 0.7378, 0.4535, 0.0394], ["O", 0.2123, 0.8245, 0.6775], ["Si", 0.2742, 0.6398, 0.9987], ["O", 0.9103, 0.6263, 0.9486]]}, "structure_after_r2scan": {"lattice_angstrom": [[11.285, -0.082, -0.028], [-0.082, 10.944, -0.196], [-0.028, -0.196, 11.834]], "sites_fractional": [["Si", 0.9503, 0.2151, 0.6645], ["Dy", 0.8654, 0.2958, 0.3985], ["Dy", 0.9751, 0.9412, 0.3338], ["Si", 0.6859, 0.048, 0.3796], ["O", 0.4915, 0.3222, 0.5896], ["Si", 0.9116, 0.6291, 0.8021], ["Si", 0.4116, 0.2006, 0.5648], ["Dy", 0.4751, 0.6344, 0.2235], ["O", 0.4689, 0.2105, 0.1125], ["O", 0.5185, 0.1019, 0.5573], ["O", 0.7481, 0.1386, 0.4715], ["Si", 0.326, 0.7275, 0.6768], ["O", 0.0064, 0.162, 0.319], ["Si", 0.3764, 0.4492, 0.8339], ["O", 0.034, 0.3968, 0.4247], ["O", 0.8538, 0.2978, 0.6008], ["O", 0.0742, 0.5009, 0.199], ["O", 0.8074, 0.5044, 0.4315], ["O", 0.6368, 0.6217, 0.3341], ["Dy", 0.5089, 0.8475, 0.9439], ["O", 0.2658, 0.5935, 0.6719], ["Dy", 0.2087, 0.4876, 0.3308], ["O", 0.3394, 0.949, 0.529], ["O", 0.8714, 0.3521, 0.2168], ["O", 0.9678, 0.0827, 0.0864], ["Si", 0.6047, 0.0915, 0.8346], ["Dy", 0.2266, 0.7978, 0.4347], ["Dy", 0.1832, 0.0193, 0.6268], ["O", 0.1081, 0.8047, 0.2622], ["Dy", 0.1077, 0.4931, 0.5936], ["Dy", 0.7497, 0.6763, 0.0472], ["O", 0.4695, 0.0351, 0.8272], ["O", 0.3986, 0.5093, 0.3606], ["O", 0.1224, 0.6259, 0.4533], ["O", 0.6152, 0.927, 0.4315], ["O", 0.309, 0.7946, 0.9689], ["Dy", 0.0421, 0.6635, 0.1066], ["O", 0.1557, 0.6188, 0.9493], ["O", 0.7229, 0.2368, 0.0774], ["Dy", 0.7904, 0.9036, 0.7811], ["Dy", 0.1092, 0.8424, 0.8542], ["O", 0.5639, 0.724, 0.0814], ["O", 0.3141, 0.1688, 0.6609], ["O", 0.0114, 0.2932, 0.7699], ["Dy", 0.454, 0.3177, 0.2842], ["Dy", 0.6684, 0.2262, 0.632], ["O", 0.3941, 0.7253, 0.5541], ["Dy", 0.4098, 0.5022, 0.5537], ["O", 0.0572, 0.176, 0.5801], ["O", 0.3812, 0.558, 0.9366], ["Dy", 0.7114, 0.7588, 0.4627], ["O", 0.6317, 0.2352, 0.8296], ["O", 0.8927, 0.0976, 0.7275], ["O", 0.228, 0.3039, 0.2638], ["O", 0.3298, 0.0514, 0.2247], ["Si", 0.6631, 0.506, 0.4169], ["Dy", 0.0802, 0.4302, 0.8932], ["O", 0.2444, 0.4022, 0.7985], ["O", 0.1453, 0.2547, 0.9762], ["O", 0.8895, 0.7836, 0.4169], ["O", 0.876, 0.6591, 0.1863], ["O", 0.4719, 0.5017, 0.7454], ["O", 0.4236, 0.3287, 0.8955], ["Dy", 0.4317, 0.0003, 0.375], ["O", 0.7874, 0.5702, 0.762], ["Dy", 0.2917, 0.1751, 0.8685], ["Dy", 0.9475, 0.5989, 0.3457], ["O", 0.6224, 0.3699, 0.3796], ["O", 0.3639, 0.8173, 0.3034], ["O", 0.3081, 0.0484, 0.0116], ["O", 0.6736, 0.8046, 0.6385], ["O", 0.9418, 0.768, 0.7595], ["Dy", 0.0591, 0.2745, 0.1619], ["O", 0.0181, 0.5449, 0.7538], ["Dy", 0.2557, 0.8701, 0.1527], ["Dy", 0.9903, 0.1502, 0.8987], ["O", 0.6748, 0.7672, 0.8741], ["Dy", 0.1584, 0.2241, 0.4249], ["O", 0.4955, 0.4498, 0.1574], ["Dy", 0.6193, 0.6382, 0.7284], ["O", 0.5074, 0.9749, 0.0994], ["O", 0.1147, 0.9613, 0.4578], ["O", 0.0718, 0.8639, 0.0486], ["Dy", 0.6949, 0.0468, 0.1243], ["O", 0.2484, 0.3964, 0.5083], ["O", 0.2857, 0.6533, 0.1332], ["Si", 0.8165, 0.3541, 0.0894], ["O", 0.6751, 0.0149, 0.9297], ["O", 0.1434, 0.0373, 0.8141], ["O", 0.9386, 0.9504, 0.9045], ["O", 0.4381, 0.7706, 0.7612], ["Si", 0.404, 0.0792, 0.1089], ["O", 0.359, 0.1892, 0.4345], ["O", 0.8268, 0.8836, 0.0871], ["Dy", 0.5682, 0.3505, 0.0156], ["O", 0.5863, 0.1107, 0.2997], ["O", 0.6126, 0.563, 0.5385], ["Dy", 0.5076, 0.9221, 0.636], ["O", 0.7848, 1.0, 0.2906], ["O", 0.6601, 0.0378, 0.7136], ["O", 0.9322, 0.3335, 0.0077], ["Si", 0.9477, 0.9424, 0.0416], ["O", 0.7357, 0.4675, 0.0493], ["O", 0.2175, 0.8252, 0.6933], ["Si", 0.2884, 0.6498, 0.9951], ["O", 0.9217, 0.6369, 0.9427]]}, "run_times": ["r²SCAN and HSE06 on the channel's crystal in our DFT code (8 atoms): 8 s on 16 vCPUs (Intel Xeon).", "melt, quench and vibrations of the glass with PET-MAD, 6 runs (106 atoms): 1,782 to 1,989 s each on 4 vCPUs (AMD EPYC).", "r²SCAN relaxation of the glass in our DFT code, 6 runs (106 atoms): 130 to 614 s each on 16 vCPUs (AMD EPYC, Intel Xeon).", "levels of the glass in our DFT code, once with HSE06 and twice with dielectric-dependent PBE0, 6 runs (106 atoms): 234 to 644 s each on 16 vCPUs (AMD EPYC, Intel Xeon).", "melt and quench of the insulator on the channel with PET-MAD, 10 runs (278 atoms): 662 to 10,137 s each on 16 vCPUs (AMD EPYC, Intel Xeon).", "r²SCAN relaxation of the stack in our DFT code, 10 runs (374 atoms): 207 to 445 s each on 16 vCPUs (AMD EPYC, Intel Xeon)."]}